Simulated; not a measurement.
{"step": "Si2H6* → SiH3SiH2* + H*", "covered_by": "N(CH3)2*, 6 in the cell, or 3.9 a nm²", "face": "TaSi₂(10-12)", "about": "Part of a network of reactions for the thermal atomic layer deposition of TaSi2 on itself. The slab was cut from the crystal at rev-vdW-DF2's lattice (a = 4.800, c = 6.586 Å), and is 7.6 Å thick, with its lowest 52% of atoms held and Si outermost. In rev-vdW-DF2 it had the lowest surface energy of 24 endings of 6 low-index faces that aren't polar, each in its smallest cell, at chemical potentials midway between those of the film's equilibria with its two neighbouring solids. In rev-vdW-DF2's tests of this slab with Cl, CO and an adatom, a finer k-mesh than the energies' moved an energy of adsorption by up to 0.009 eV (0.6%), a wider cell (where the site was the same) by 0.01 eV (0.7%), and more held layers by 0.06 eV (3.8%), where the percentages are of those energies' mean size.", "method": "Plane-wave PAW DFT in our DFT code. rev-vdW-DF2 made the structures and vibrations, from starts that learned potentials proposed, and r²SCAN+rVV10, optB88-vdW and RPBE are single points on those structures. optB88-vdW is close kin to rev-vdW-DF2, so their agreement shows little. RPBE has no dispersion, so it binds large fragments too weakly, to the slab and to each other. A star marks what is adsorbed. Energies are electronic, with no zero-point energy unless they say so. PET-MAD ran with D3 dispersion. The slab is Ta27Si60, with its lowest 45 atoms held, in a cell of 1.53 nm² by 25 Å, with a dipole correction. Its k-mesh is 2×2 shifted for structures and 3×3 shifted for energies, which are extrapolated from a Gaussian smearing of 0.2 eV. Each energy had a search for lower electronic states. rev-vdW-DF2's also tested for a magnet, and the other methods have spin only where it found one. In a bond or a structure the slab's atoms are marked (s) and the layer's (l), and z is from the slab's highest atom under the layer alone. Atoms count as bonded within 1.22 times the sum of their covalent radii plus 0.1 Å, and hollows of different stacking aren't told apart. Wavenumbers are with the slab held still, so by the reduced mass the stretch of a bond to one of its atoms is too low, by up to about half where that atom is much the lighter. The layer is held still too, so the stretch of a heavy atom's bond to one of its light atoms can be several times too low. The layer's copies are spectators, and whatever the equation names is added to them. Every structure has that same count, which stay whole on the slab but are arranged anew, and its energy is taken against the layer alone, as its own search arranged it, which needn't be the lowest way. What is added can squeeze the spectators into the rest of a small cell, which can cost more than on a wide face at this coverage. Only a metal atom that is added, bare or in a complex, may bond to spectators, and not if one of its ligands is their like. Any other bond to one counts as another species, and so as another step. Whether such a layer would form, or last at a process's temperature, isn't tested here. Each reactant and product is at its lowest found, in a cell of its own with the whole layer. But Si2H6* was sought by landing the free molecule, so a lower form may lie behind a barrier. A path may pass through such a form, and the values still count from the given one.", "the_layer_alone_in_rev-vdW-DF2": {"copies_by_their_bonds": {"N to 1 Si and 1 Ta": 3, "N to 1 Si": 3}}, "search": "The learned potential PET-MAD began 18 scans and 40 guesses with the bonds half made, tried tops in 80 further arrangements of the spectators, and refined the lowest. DFT tried 2 of its lowest paths, and a lower one may exist. Moves between sites, of the spectators too, are taken to be faster than the step.", "known_errors": ["Against 15 barriers of small molecules on Ru, Rh, Ir and NiAl, derived from measurements (three are those of functionals that match molecular beams, one of them RPBE), the mean absolute error was 0.41 eV (46% of the mean size) in rev-vdW-DF2, 0.50 (55%) in r²SCAN+rVV10, 0.35 (39%) in optB88-vdW and 0.16 (18%) in RPBE. On average rev-vdW-DF2 put the 7 from the gas 0.56 eV (77%) too low, the 5 splittings on the surface 0.29 eV (31%) too low and the 3 recombinations 0.28 eV (22%) too high. In rev-vdW-DF2, 29 differences between them of over 0.2 eV (0.87 on average) were 58% off, and 86% had the right sign. So rev-vdW-DF2 missed our pass mark (0.2 eV and 25%, with differences under 50% off and 85% right in sign). RPBE met it. Trends between faces are barely tested. No measured case had a halogen, a precursor or a large ligand, or was on Mo or a silicide.", "That check is of clean faces. Among spectators only two values were checked, water's binding among O on Ru and CO's barrier to burning among O on Rh (with 0.44 of a layer, against the measured 0.5), and the mean absolute error was 0.18 eV (20% of the mean size) in rev-vdW-DF2, 0.33 (37%) in r²SCAN+rVV10, 0.18 (21%) in optB88-vdW and 0.27 (30%) in RPBE. These are too few for a pass.", "A lower arrangement may exist. A fragment that is no step's reactant has seldom had such a start.", "Of 161 random states and tops on covered faces, a search twice as long from another seed found one lower by over 0.1 eV for 29 (18%), by 1.12 eV at most, and only a higher one for 25. It found one for 1 of the 2 that had none.", "In 14 random cases with no spin in the narrower cells, VASP's r²SCAN+rVV10 gave the saddles' heights over their two ends within 0.008 eV of this program's on average (1.0% of their mean size), and 0.04 eV at worst."], "outcome": "On the lowest proposed path DFT found no saddle, and its start relaxed straight to the products. The top is no stationary point: DFT relaxed it with its reacting coordinates held where PET-MAD's path was highest, and with springs on any other bond within the adsorbate that was about to part.", "reaction_energy_eV": {"covered": {"rev-vdW-DF2": -1.06, "r²SCAN+rVV10": -1.22, "optB88-vdW": -0.86, "RPBE": -0.19, "range": "1.03 eV, 124% of their mean size (0.36 eV without RPBE)", "signs": "agree"}}, "in_rev-vdW-DF2": {"apart": {"Si2H6*": "it lies clear of the slab", "H*": "H to 2 Ta", "SiH3SiH2*": "Si to 2 Si and 2 Ta; H to 1 Ta (×2)"}, "along_the_path": {"top": {"eV_against_the_top_on_the_structures_mesh": 0.0, "parting_Si5–H8_Å": 1.77, "bonded": "Si to 2 Si and 1 Ta; H to 1 Ta (×3); Si to 2 Si and 2 Ta"}, "after": {"eV_against_the_top_on_the_structures_mesh": -0.26, "parting_Si5–H8_Å": 3.03, "bonded": "Si to 2 Si and 1 Ta; H to 1 Ta (×2); Si to 3 Si and 2 Ta; H to 1 Si and 1 Ta"}}, "at_the_top": {"bonds_to_the_slab_Å": {"Si1–Si(s)": [2.5, 2.67], "Si1–Ta(s)": [2.77], "H2–Ta(s)": [1.88], "Si5–Ta(s)": [2.61, 2.69], "Si5–Si(s)": [2.74, 2.87], "H7–Ta(s)": [1.85], "H8–Ta(s)": [1.87]}, "own_bonds_Å": {"Si1–H2": 1.71, "Si1–H3": 1.51, "Si1–H4": 1.52, "Si1–Si5": 2.48, "Si5–H6": 1.51, "Si5–H8": 1.77}, "bader_charge_e": -0.97, "bader_charges_e": {"Si1": 1.53, "H2": -0.56, "H3": -0.63, "H4": -0.63, "Si5": 0.82, "H6": -0.63, "H7": -0.35, "H8": -0.52}, "work_function_eV": {"the_layer_alone": 3.4, "with_it": 3.58}, "wavenumbers_cm-1": "489i 149 171 205 243 270 338 408 422 440 566 589 635 671 692 900 952 1034 1557 1562 1570 1958 2014 2041", "to_the_nearest_spectators_Å": ["H2–H(l) 1.84", "H8–H(l) 1.88", "H3–H(l) 2.17"], "structure_Å": "Si1 0.00 0.00 1.17; H2 -1.27 -0.96 0.54; H3 -0.85 0.88 2.06; H4 0.48 -1.05 2.17; Si5 2.18 1.11 0.74; H6 2.58 1.59 2.12; H7 2.18 3.30 0.35; H8 3.55 0.00 0.87; Ta(s) -0.89 -0.88 -1.30; Si(s) -0.09 1.63 -0.72; Si(s) 1.46 -1.63 -0.37; Ta(s) 2.31 2.63 -1.37; Ta(s) 3.70 -0.30 -0.96; Si(s) 4.63 2.09 -0.39; H(l) -1.15 -2.61 1.36; H(l) 4.27 -0.92 2.35; H(l) -1.12 2.97 1.57"}}, "notes": ["Si2H6* is bound differently on the clean face (Si to 1 Si and 2 Ta; H to 1 Ta; Si to 1 Si and 1 Ta; H to 1 Si), so the two faces' values are of unlike states.", "On the clean face, the saddle's mode hardly changes the reacting Si–H distance, so it's mainly another motion, such as a turn, a slide or an approach to the slab.", "Where a top lies below the reactants or the products, the barrier is only the rise to the higher of those.", "In RPBE the reactant lies above the free molecule at this structure, so barriers and rates from that state mean little there."], "doubts": ["The barrier to getting through the layer from the gas has no estimate here, and may be what limits this step.", "Some of these results are doubtful; see the notes after them."], "notes_on_the_results": {"doubts": ["In rev-vdW-DF2 1 of 5 starts of Si2H6* didn't stay as they were. The lowest of those became SiH3SiH2* + H*, 0.22 eV above the given state, which may be short-lived.", "On PET-MAD 13 of 40 starts of Si2H6* on the clean face broke up, so it may split as it lands. Its state is only the lowest that stayed whole.", "H*, with the layer, moves an atom of the slab by about 1.41 Å, so it doesn't simply lie on the face as that was cut.", "SiH3SiH2*, with the layer, moves an atom of the slab by about 1.51 Å, so it doesn't simply lie on the face as that was cut.", "In rev-vdW-DF2 1 of 4 starts of SiH3SiH2* didn't stay as they were. The lowest of those became SiH2SiH2* + H*, 0.02 eV above the given state, which may be short-lived."]}, "run_times": ["a search for a fragment's layers with the learned potential PET-MAD (195 atoms): 5,855 s on 16 vCPUs (Intel Xeon).", "anneals by molecular dynamics, and relaxations with a learned potential, and not DFT (141 atoms): 106 s on one shared H100.", "relaxations with a learned potential, and not DFT (141 atoms): 1 s on one shared H100.", "rev-vdW-DF2 relaxation of a slab in our DFT code, 5 runs (141 atoms): 194 to 355 s each on 16 vCPUs (AMD EPYC, Intel Xeon).", "rev-vdW-DF2 single point on a slab in our DFT code, with a search for lower electronic states, 3 runs (141 to 149 atoms): 39 to 672 s each on 16 vCPUs (AMD EPYC).", "a search for a fragment's poses with the learned potential PET-MAD (95 atoms): 487 s on 16 vCPUs (AMD EPYC).", "a search for a step's saddles with the learned potential PET-MAD, 2 runs (95 to 149 atoms): 728 to 1,637 s each on 16 vCPUs (AMD EPYC, Intel Xeon).", "a search for a fragment's poses among spectators with the learned potential PET-MAD (149 atoms): 1,075 s on 16 vCPUs (Intel Xeon).", "rev-vdW-DF2 search for a saddle and its ends in our DFT code, with the learned potential PET-MAD choosing the steps (149 atoms): 2,064 s on 16 vCPUs (AMD EPYC).", "r²SCAN+rVV10 single point on a slab in our DFT code, with a search for lower electronic states, 2 runs (141 to 149 atoms): 214 to 370 s each on 16 vCPUs (AMD EPYC).", "optB88-vdW single point on a slab in our DFT code, with a search for lower electronic states, 2 runs (141 to 149 atoms): 98 to 107 s each on 16 vCPUs (AMD EPYC).", "RPBE single point on a slab in our DFT code, with a search for lower electronic states, 2 runs (141 to 149 atoms): 82 to 116 s each on 16 vCPUs (AMD EPYC).", "rev-vdW-DF2 force constants of an adsorbate by finite differences in our DFT code, 2 runs (149 atoms): 811 to 849 s each on 16 vCPUs (Intel Xeon)."]}